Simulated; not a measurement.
{"formula": "CsNpF6", "space_group": "R-3", "property": "orbital make-up of the electronic states", "method": {"name": "r²SCAN+U (U = 1 eV on Np), with Löwdin's projections of the states", "program": "dft", "known_error": "We haven't tested it with a U on an f shell, and without a U another choice of orbitals often changes a share by 10 to 60% of itself, and typically moves a centre by 0.1 eV, or by 0.3 for an early metal's d and 0.7 for a metal's p."}, "notes": ["The DFT code projects the states on free atoms' orbitals, made orthogonal by Löwdin's method, and our own script averages over energy, so counts and shares are approximate.", "A shell's centre is the mean energy of the middle 80% of its filled states, over all its element's atoms, and its marks are the means around their 10% and 90% points. Its count includes its share of the bonds, so a formally empty shell has one too.", "What a shell has below the lowest energy that is counted, as in the 2s bands of N, O and F, is left out, so its count can be short.", "Energies are from the valence-band top, and states are counted down to −12 eV, or −17 for Cs 5p. A shell may have gaps between its marks, so its centre is a mean and needn't be a level. Weight in a distant band can pull a mark far out, and the centre too.", "The U lowers the filled states of the shell that it acts on and raises the empty ones, so these figures depend on its size.", "In reality the 5f states of Np are much changed by spin–orbit coupling and by correlation, which are left out, so their figures are only a rough guide.", "The shares of the highest filled and the lowest empty state are means over any states that are degenerate with them. Those within 0.3 eV can differ, since a flatter band nearby can outweigh that state.", "The rest of the states lies in shells that aren't named, such as most elements' outer s, or in no orbital, as between the atoms. Most metals' empty p shells aren't projected on, so their neighbours' counts and shares take in part of that weight.", "The empty d shell of Cs isn't projected on, so the other atoms' shares take in part of that weight.", "The d shell of Np is wide enough to take in part of the neighbours' states, so its weight in the filled states can be too high.", "These states are calculated without spin–orbit coupling, which would split Cs 5p.", "The remaining notes are on the crystal's structure and ground state.", "The ground state's moments on neptunium are the spins alone, without the orbital moments that spin–orbit coupling brings. The real moments on neptunium, and their order, may be quite different, or they may vanish.", "With spin–orbit coupling a gap in r²SCAN+U is usually too narrow, so it needn't be nearer the real one than the gap without.", "r²SCAN+U can choose the wrong magnetic order, or give one to a crystal that really has none."], "caution": "The crystal's structure or ground state is in some doubt; see the notes after the results.", "structure": {"cell": {"a": 8.015, "c": 8.291}, "sites": [["Cs", "3a", 0, 0, 0], ["Np", "3b", 0, 0, 0.5], ["F", "18f", 0.0464, 0.227, 0.6487]], "relaxed_in": "r²SCAN+U (U = 1 eV on Np)", "starting_structure": "a calculated one, made by putting other elements into a structure from the Materials Project or the Crystallography Open Database and relaxing it with the learned potential PET-OMat"}, "values": {"filled_shells": {"Cs 5p": {"electrons_per_atom": 6.0, "centre_eV": -5.56, "lower_mark_eV": -5.8, "upper_mark_eV": -3.9}, "Np 6d": {"electrons_per_atom": 1.3, "centre_eV": -4.16, "lower_mark_eV": -5.1, "upper_mark_eV": -3.6}, "Np 5f": {"electrons_per_atom": 3.4, "centre_eV": -1.82, "lower_mark_eV": -3.6, "upper_mark_eV": 0.0}, "F 2p": {"electrons_per_atom": 5.4, "centre_eV": -3.27, "lower_mark_eV": -4.5, "upper_mark_eV": -2.3}}, "shares_within_0.3_eV_of_the_valence_band_top_percent": {"Np 5f": 79, "F 2p": 20, "the rest": 1}, "shares_within_0.3_eV_of_the_conduction_band_bottom_percent": {"Np 5f": 85, "F 2p": 13, "the rest": 2}, "shares_of_the_highest_filled_state_percent": {"Np 5f": 78, "F 2p": 21, "the rest": 1}, "shares_of_the_lowest_empty_state_percent": {"Np 5f": 89, "F 2p": 9, "the rest": 2}, "other_spins_edge_below_the_valence_band_top_eV": 2.02, "other_spins_edge_above_the_conduction_band_bottom_eV": 0.5, "top_and_bottom_have_opposite_spins": false}, "ground_state": {"method": "r²SCAN+U", "program": "dft", "energy_above_hull_meV_per_atom": 0, "magnetic_order": "ferromagnetic", "kind_of_order_is_decided_in_this_method": false}, "notes_on_the_results": {"notes": ["The highest energy at which Cs 5p holds most of the states is −5.55 eV, and the next band begins 0.75 eV above that.", "The remaining notes are on the crystal's structure and ground state.", "The magnetic order is undecided, since the lowest states are too close to rank with confidence.", "An order of the f orbitals strains the crystal by up to 2.8% and shifts atoms by up to 0.04 Å, which is averaged out in the structure that is given.", "The electrons with a U may settle in several states, and this is the lowest that a search found in this cell. An order of f orbitals can distort a crystal far more here than it really does."]}, "run_times": {"this_property": ["r²SCAN+U single point with density of states (8 atoms, 5×5×5 k-mesh, 1,210-point k-mesh for the density of states, spin-polarised): 43 s on 16 vCPUs (AMD EPYC)."]}}